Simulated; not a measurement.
{"formula": "Cs3Fe2I8", "space_group": "C2/m", "property": "relaxed structure and formation energy", "method": {"name": "r²SCAN+U+rVV10 (U = 2.5 eV on Fe)", "program": "our DFT code", "known_error": "On oxides and halides with a U in our tests, it missed measured formation enthalpies by 0.03 eV per atom and volumes by 2% on average. Its competing phases and elements may have used any of our builds. Put on one zero, their energies agreed within 0.13 meV per atom in nine of ten, but about one magnetic run in fifty ended in another state."}, "notes": ["A learned potential took the relaxation's first steps, and DFT finished it. No distortion of lower symmetry was looked for, except any that an order of spins or orbitals brings, so the crystal may be unstable against one.", "The values with spin–orbit coupling rest on a further run, with no atom moved and the spins started along c. All the others leave it out. In our tests on six compounds, our DFT code and VASP differed by 0.01 eV per atom on average in the coupling's effect on the formation energy.", "The hull is built from a list of measured and predicted phases of these elements, in the same method. Most of those were relaxed by a learned potential and then loosely by DFT, which in a few left the potential's cell as it was.", "The energies of the metals with a U, and of O₂, F₂ and Cl₂, each have a shift that is fitted to measured formation enthalpies.", "The states at the Fermi level are averaged over about 0.1 eV.", "A label such as Cs1 counts that element's sites, in the structure's order.", "The formation energy is relative to bcc Cs, Fe's fitted energy and solid I₂.", "r²SCAN+U+rVV10 can choose the wrong magnetic order, or give one to a crystal that really has none.", "With a U, an order of the d orbitals can distort a crystal far more than it really does."], "caution": "Some of these results are doubtful; see the notes after them.", "structure": {"cell": {"a": 14.172, "b": 8.022, "c": 11.525, "beta": 114.46}, "sites": [["Cs", "2a", 0, 0, 0], ["Cs", "4i", 0.2101, 0, 0.6232], ["Fe", "4i", 0.4056, 0, 0.2228], ["I", "4i", 0.266, 0, 0.3138], ["I", "4i", 0.3289, 0, 0.976], ["I", "8j", 0.021, 0.2363, 0.3134]], "relaxed_in": "r²SCAN+U+rVV10 (U = 2.5 eV on Fe)", "before_relaxation": {"source": "a guess, made by putting other elements into another crystal's structure, and relaxing or resizing it with learned potentials", "space_group": "R-3m", "cell": {"a": 8.232, "c": 31.649}, "sites": [["Cs", "3a", 0, 0, 0], ["Cs", "6c", 0, 0, 0.209], ["Fe", "6c", 0, 0, 0.4099], ["I", "6c", 0, 0, 0.3289], ["I", "18h", 0.1639, 0.8361, 0.107]]}}, "values": {"formation_energy_eV_per_atom": -1.006, "energy_above_hull_meV_per_atom": 52, "band_gap_eV": 0.0, "states_at_fermi_level_per_eV_per_atom": 0.2, "unenhanced_sommerfeld_coefficient_mJ_per_K2_per_mol_of_atoms": 0.47, "density_g_per_cm3": 4.25, "volume_Å3_per_atom": 45.87, "magnetic_order": "antiferromagnetic", "kind_of_order_is_decided_in_this_method": true, "net_moment_μB_per_formula_unit": 0.0, "formation_energy_with_spin_orbit_eV_per_atom": -0.994, "band_gap_with_spin_orbit_eV": 0.0, "states_at_fermi_level_with_spin_orbit_per_eV_per_atom": 0.2, "dimensions_of_bonding": 3, "is_polar": false, "nearest_neighbours_Å": {"Fe–I": 2.59, "Cs–I": 3.7}, "neighbours": {"Cs1": "10 I (4 at 3.98, 2 at 4.00 and 4 at 4.64 Å) [2 more I at 4.78 Å]", "Cs2": "10 I at 3.70 to 4.15 Å", "Fe": "4 I (2 at 2.59 and 2 at 2.61 Å) [FeI₄ tetrahedron, angles 107 to 114°]", "I1": "1 Fe at 2.59 Å and 4 Cs (1 at 3.96, 1 at 4.00 and 2 at 4.07 Å)", "I2": "1 Fe at 2.59 Å and 3 Cs (1 at 3.70 and 2 at 4.64 Å)", "I3": "1 Fe at 2.61 Å and 4 Cs at 3.95 to 4.15 Å"}, "lowest_mixture_of_other_formulas": [{"formula": "CsFeI3", "space_group": "P6_3/mmc", "share_of_atoms": 0.673, "formation_energy_eV_per_atom": -1.002, "structure_is_by_analogy": true}, {"formula": "Cs3FeI5", "space_group": "I4/mcm", "share_of_atoms": 0.173, "formation_energy_eV_per_atom": -1.363, "structure_is_by_analogy": true}, {"formula": "CsI3", "space_group": "Pnma", "share_of_atoms": 0.154, "formation_energy_eV_per_atom": -0.954, "structure_is_from": "the Materials Project"}], "energy_above_that_mixture_meV_per_atom": 52}, "notes_on_the_results": {"notes": ["The crystal's relaxation began in space group R-3m with 13 atoms in the primitive cell, and didn't keep that symmetry.", "No other structure of this formula was found to lie lower.", "Occupations of the d shells' natural orbitals, out of 1 for each spin, with U = 2.5 eV on Fe: Fe, majority 1.00 × 5 and minority 0.76, 0.19, 0.16, 0.07, 0.05.", "The electrons with a U may settle in several states, and this is the lowest that a search found in this cell. The orbitals with a U have less symmetry than the starting structure, and the atoms were free to follow.", "Its Fermi level lies about 0.3 eV above a gap of about 0.4 eV, with 2 electrons between them for every 26 atoms, and about 0.3 eV below a gap of about 1.1 eV, with 2 holes between them for every 26 atoms.", "The crystal comes out as a metal with its U, which suits insulators: a U favours moments, and an order of charges or orbitals that would open a gap can be missed."]}, "run_times": {"relaxation_and_ground_state": ["The learned potential PET-OMat, first guess at the structure, which DFT may not use (13 atoms): 9 s on 4 vCPUs (AMD EPYC).", "Our DFT code, r²SCAN+U+rVV10 single point, 4 runs (13 atoms, spin-polarised): from 1.9 min (25 k-points) to 9.5 min (18 k-points) on 4 vCPUs (Intel Xeon), summing to 21 min.", "Our DFT code, r²SCAN+U+rVV10 single point (13 atoms, 25 k-points, spin-polarised): 8.8 min on 16 vCPUs (AMD EPYC).", "Our DFT code, r²SCAN+U+rVV10 search for the lowest filling of the orbitals, 3 runs (spin-polarised, light settings): from 1.9 min (26 atoms, 2 k-points) to 23 min (13 atoms, 4 k-points) on 4 vCPUs (Intel Xeon), summing to 43 min.", "Our DFT code, r²SCAN+U+rVV10 single point, 3 runs (13 atoms): from 19 s (30 k-points, light settings) to 2.9 min (25 k-points, spin-polarised) on 4 vCPUs (Intel Xeon), summing to 4.8 min.", "Our DFT code, r²SCAN+U+rVV10 single point, 15 runs (spin-polarised, light settings): from 17 s to 2.0 min (both of those: 26 atoms, 16 k-points) on 16 vCPUs, summing to 12 min.", "Our DFT code, r²SCAN+U+rVV10 single point, with its SCF unconverged (13 atoms, 25 k-points, spin-polarised): 30 min on 4 vCPUs (Intel Xeon).", "Our DFT code, r²SCAN+U+rVV10 relaxation, 8 runs (spin-polarised): from 26 s (13 atoms, 72 k-points, 2 steps) to 9.3 min (26 atoms, 45 k-points, 8 steps) on 16 vCPUs, summing to 27 min.", "Our DFT code, r²SCAN+U+rVV10 relaxation (13 atoms, 75 k-points, spin-polarised, 21 steps): 86 min on 16 vCPUs (Intel Xeon).", "Our DFT code, r²SCAN+U+rVV10 relaxation, 3 runs (26 atoms, spin-polarised): from 43 min (45 k-points, 8 steps) to 1.8 h (36 k-points, 13 steps) on 32 vCPUs, summing to 3.2 h.", "Our DFT code, r²SCAN+U+rVV10 single point with band energies (26 atoms, 72 k-points, bands at 92 k-points, spin-polarised): 4.1 min on 16 vCPUs (Intel Xeon).", "Our DFT code, r²SCAN+U+rVV10 single point with density of states (26 atoms, 16 k-points, 128-point k-mesh for the density of states, spin-polarised): 57 s on 16 vCPUs (AMD EPYC).", "Our DFT code, r²SCAN+U+rVV10+SOC single point with density of states (26 atoms, 16 k-points, 128-point k-mesh for the density of states): 3.5 min on 16 vCPUs (AMD EPYC).", "Together these used 148 vCPU-hours."]}}